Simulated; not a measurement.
{"series": "A molecule breaks one of a surface atom's bonds (the etchant: HCl; the proton's relay: none; the atom's end groups: Br; the atom's bonds to the solid: 3; the kind of bond: one to the solid)", "what_changes": "the surface and its site", "about": "These values are gathered from the members' own records, and the series may have further members that aren't given here. A pair of members is compared in the methods that have both. The methods disagree on it if two put it in opposite orders, each by more than any stated margin, and it's otherwise too close to tell if one is within that margin. Signs are counted likewise. A percentage is null where the mean size is within the margin. Agreement between methods doesn't show that they're right.", "quantities": [{"quantity": "the barrier from the lowest earlier minimum on the surface to the saddle, in eV", "methods_and_checks": ["Plane-wave PAW DFT on slabs in the DFT code, with no zero-point terms. A learned potential proposed the structures, r²SCAN+rVV10 converged them, and any other method is a single point on those. Where 17 saddles from the same search were set against experiments, mostly for small molecules on silicon and metals, r²SCAN+rVV10's energy from the gas was off by 0.38 eV on average (70% of their mean size), and too low in 16. Against seven measured activation energies of eliminations from silanes, halodisilanes and germanes in the gas, r²SCAN+rVV10 with zero-point terms was off by 0.18 eV on average (8%), and missed our mark on the changes between like reactions (0.28 eV off, or about 100% of their mean size). On those molecules ωB97M-V (7%) and CCSD(T) (5%) met our marks. The highest step of one atom's removal didn't predict the measured activation energies of eight whole etches of Si and SiO₂, and missed our mark. Three of those, all by halogens or their atoms, had a stage for which no path to a stable product was found, and the other five were off by 0.8 eV on average (about 80%). RPBE has no dispersion term, so can put a state that dispersion binds, as it does a large adsorbed molecule, far too high. The methods' agreement is therefore also counted without it. A value “on a cluster” is a hybrid's on the slab, corrected to the named method on a cluster that is cut from it, and so isn't independent of that hybrid's."], "members": [{"member": "Ge(111), with one Br on each top Ge atom; site 1; (*Ge)₃GeBr; bond to *Ge (a back bond)", "r²SCAN+rVV10": 3.31, "HSE06-D3(BJ)": 3.38, "rev-vdW-DF2": 3.15, "RPBE": 3.9, "ωB97M-V on a cluster": 3.6}, {"member": "Ge(111), with one H on each top Ge atom; site 1; (*Ge)₃GeBr; bond to *Ge (a back bond)", "r²SCAN+rVV10": 2.06, "HSE06-D3(BJ)": 2.2, "rev-vdW-DF2": 1.94, "RPBE": 2.33, "ωB97M-V on a cluster": 2.31}], "agreement": {"margin": 0.03, "all methods but RPBE and ωB97M-V on a cluster": {"on_each_member's_sign": {"agree": 2, "disagree": 0}, "on_each_pair's_order": {"agree": 1, "disagree": 0}}, "all methods": {"on_each_member's_sign": {"agree": 2, "disagree": 0}, "on_each_pair's_order": {"agree": 1, "disagree": 0}}, "HSE06-D3(BJ) against r²SCAN+rVV10": {"on_each_member's_sign": {"agree": 2, "disagree": 0}, "on_each_pair's_order": {"agree": 1, "disagree": 0}, "mean_difference": 0.105, "mean_absolute_difference_as_percent_of_the_mean_size": 3.9, "mean_absolute_difference_in_changes_between_members_as_percent_of_their_mean_size": 5.6}, "rev-vdW-DF2 against r²SCAN+rVV10": {"on_each_member's_sign": {"agree": 2, "disagree": 0}, "on_each_pair's_order": {"agree": 1, "disagree": 0}, "mean_difference": -0.14, "mean_absolute_difference_as_percent_of_the_mean_size": 5.2, "mean_absolute_difference_in_changes_between_members_as_percent_of_their_mean_size": 3.2}, "RPBE against r²SCAN+rVV10": {"on_each_member's_sign": {"agree": 2, "disagree": 0}, "on_each_pair's_order": {"agree": 1, "disagree": 0}, "mean_difference": 0.43, "mean_absolute_difference_as_percent_of_the_mean_size": 16.0, "mean_absolute_difference_in_changes_between_members_as_percent_of_their_mean_size": 25.6}, "ωB97M-V on a cluster against r²SCAN+rVV10": {"on_each_member's_sign": {"agree": 2, "disagree": 0}, "on_each_pair's_order": {"agree": 1, "disagree": 0}, "mean_difference": 0.27, "mean_absolute_difference_as_percent_of_the_mean_size": 10.1, "mean_absolute_difference_in_changes_between_members_as_percent_of_their_mean_size": 3.2}}}, {"quantity": "the largest rise on the whole way from the reactants to the products, any desorption included, in eV", "methods_and_checks": ["Plane-wave PAW DFT on slabs in the DFT code, with no zero-point terms. A learned potential proposed the structures, r²SCAN+rVV10 converged them, and any other method is a single point on those. Where 17 saddles from the same search were set against experiments, mostly for small molecules on silicon and metals, r²SCAN+rVV10's energy from the gas was off by 0.38 eV on average (70% of their mean size), and too low in 16. Against seven measured activation energies of eliminations from silanes, halodisilanes and germanes in the gas, r²SCAN+rVV10 with zero-point terms was off by 0.18 eV on average (8%), and missed our mark on the changes between like reactions (0.28 eV off, or about 100% of their mean size). On those molecules ωB97M-V (7%) and CCSD(T) (5%) met our marks. The highest step of one atom's removal didn't predict the measured activation energies of eight whole etches of Si and SiO₂, and missed our mark. Three of those, all by halogens or their atoms, had a stage for which no path to a stable product was found, and the other five were off by 0.8 eV on average (about 80%). RPBE has no dispersion term, so can put a state that dispersion binds, as it does a large adsorbed molecule, far too high. The methods' agreement is therefore also counted without it. A value “on a cluster” is a hybrid's on the slab, corrected to the named method on a cluster that is cut from it, and so isn't independent of that hybrid's."], "members": [{"member": "Ge(111), with one Br on each top Ge atom; site 1; (*Ge)₃GeBr; bond to *Ge (a back bond)", "r²SCAN+rVV10": 3.31, "HSE06-D3(BJ)": 3.38, "rev-vdW-DF2": 3.15, "RPBE": 3.94, "ωB97M-V on a cluster": 3.6}, {"member": "Ge(111), with one H on each top Ge atom; site 1; (*Ge)₃GeBr; bond to *Ge (a back bond)", "r²SCAN+rVV10": 2.06, "HSE06-D3(BJ)": 2.2, "rev-vdW-DF2": 1.94, "RPBE": 2.33, "ωB97M-V on a cluster": 2.31}], "agreement": {"margin": 0.03, "all methods but RPBE and ωB97M-V on a cluster": {"on_each_member's_sign": {"agree": 2, "disagree": 0}, "on_each_pair's_order": {"agree": 1, "disagree": 0}}, "all methods": {"on_each_member's_sign": {"agree": 2, "disagree": 0}, "on_each_pair's_order": {"agree": 1, "disagree": 0}}, "HSE06-D3(BJ) against r²SCAN+rVV10": {"on_each_member's_sign": {"agree": 2, "disagree": 0}, "on_each_pair's_order": {"agree": 1, "disagree": 0}, "mean_difference": 0.105, "mean_absolute_difference_as_percent_of_the_mean_size": 3.9, "mean_absolute_difference_in_changes_between_members_as_percent_of_their_mean_size": 5.6}, "rev-vdW-DF2 against r²SCAN+rVV10": {"on_each_member's_sign": {"agree": 2, "disagree": 0}, "on_each_pair's_order": {"agree": 1, "disagree": 0}, "mean_difference": -0.14, "mean_absolute_difference_as_percent_of_the_mean_size": 5.2, "mean_absolute_difference_in_changes_between_members_as_percent_of_their_mean_size": 3.2}, "RPBE against r²SCAN+rVV10": {"on_each_member's_sign": {"agree": 2, "disagree": 0}, "on_each_pair's_order": {"agree": 1, "disagree": 0}, "mean_difference": 0.45, "mean_absolute_difference_as_percent_of_the_mean_size": 16.8, "mean_absolute_difference_in_changes_between_members_as_percent_of_their_mean_size": 28.8}, "ωB97M-V on a cluster against r²SCAN+rVV10": {"on_each_member's_sign": {"agree": 2, "disagree": 0}, "on_each_pair's_order": {"agree": 1, "disagree": 0}, "mean_difference": 0.27, "mean_absolute_difference_as_percent_of_the_mean_size": 10.1, "mean_absolute_difference_in_changes_between_members_as_percent_of_their_mean_size": 3.2}}}, {"quantity": "the saddle's energy from the gas, in eV", "methods_and_checks": ["Plane-wave PAW DFT on slabs in the DFT code, with no zero-point terms. A learned potential proposed the structures, r²SCAN+rVV10 converged them, and any other method is a single point on those. Where 17 saddles from the same search were set against experiments, mostly for small molecules on silicon and metals, r²SCAN+rVV10's energy from the gas was off by 0.38 eV on average (70% of their mean size), and too low in 16. Against seven measured activation energies of eliminations from silanes, halodisilanes and germanes in the gas, r²SCAN+rVV10 with zero-point terms was off by 0.18 eV on average (8%), and missed our mark on the changes between like reactions (0.28 eV off, or about 100% of their mean size). On those molecules ωB97M-V (7%) and CCSD(T) (5%) met our marks. The highest step of one atom's removal didn't predict the measured activation energies of eight whole etches of Si and SiO₂, and missed our mark. Three of those, all by halogens or their atoms, had a stage for which no path to a stable product was found, and the other five were off by 0.8 eV on average (about 80%). RPBE has no dispersion term, so can put a state that dispersion binds, as it does a large adsorbed molecule, far too high. The methods' agreement is therefore also counted without it. A value “on a cluster” is a hybrid's on the slab, corrected to the named method on a cluster that is cut from it, and so isn't independent of that hybrid's."], "members": [{"member": "Ge(111), with one Br on each top Ge atom; site 1; (*Ge)₃GeBr; bond to *Ge (a back bond)", "r²SCAN+rVV10": 3.12, "HSE06-D3(BJ)": 3.18, "rev-vdW-DF2": 2.99, "RPBE": 3.94, "ωB97M-V on a cluster": 3.42}, {"member": "Ge(111), with one H on each top Ge atom; site 1; (*Ge)₃GeBr; bond to *Ge (a back bond)", "r²SCAN+rVV10": 1.84, "HSE06-D3(BJ)": 1.94, "rev-vdW-DF2": 1.72, "RPBE": 2.31, "ωB97M-V on a cluster": 2.09}], "agreement": {"margin": 0.03, "all methods but RPBE and ωB97M-V on a cluster": {"on_each_member's_sign": {"agree": 2, "disagree": 0}, "on_each_pair's_order": {"agree": 1, "disagree": 0}}, "all methods": {"on_each_member's_sign": {"agree": 2, "disagree": 0}, "on_each_pair's_order": {"agree": 1, "disagree": 0}}, "HSE06-D3(BJ) against r²SCAN+rVV10": {"on_each_member's_sign": {"agree": 2, "disagree": 0}, "on_each_pair's_order": {"agree": 1, "disagree": 0}, "mean_difference": 0.08, "mean_absolute_difference_as_percent_of_the_mean_size": 3.2, "mean_absolute_difference_in_changes_between_members_as_percent_of_their_mean_size": 3.1}, "rev-vdW-DF2 against r²SCAN+rVV10": {"on_each_member's_sign": {"agree": 2, "disagree": 0}, "on_each_pair's_order": {"agree": 1, "disagree": 0}, "mean_difference": -0.125, "mean_absolute_difference_as_percent_of_the_mean_size": 5.0, "mean_absolute_difference_in_changes_between_members_as_percent_of_their_mean_size": 0.8}, "RPBE against r²SCAN+rVV10": {"on_each_member's_sign": {"agree": 2, "disagree": 0}, "on_each_pair's_order": {"agree": 1, "disagree": 0}, "mean_difference": 0.645, "mean_absolute_difference_as_percent_of_the_mean_size": 26.0, "mean_absolute_difference_in_changes_between_members_as_percent_of_their_mean_size": 27.3}, "ωB97M-V on a cluster against r²SCAN+rVV10": {"on_each_member's_sign": {"agree": 2, "disagree": 0}, "on_each_pair's_order": {"agree": 1, "disagree": 0}, "mean_difference": 0.275, "mean_absolute_difference_as_percent_of_the_mean_size": 11.1, "mean_absolute_difference_in_changes_between_members_as_percent_of_their_mean_size": 3.9}}}, {"quantity": "the adsorption energy, in eV", "methods_and_checks": ["Plane-wave PAW DFT on slabs in the DFT code, with no zero-point terms. A learned potential proposed the structures, r²SCAN+rVV10 converged them, and any other method is a single point on those. Where 17 saddles from the same search were set against experiments, mostly for small molecules on silicon and metals, r²SCAN+rVV10's energy from the gas was off by 0.38 eV on average (70% of their mean size), and too low in 16. Against seven measured activation energies of eliminations from silanes, halodisilanes and germanes in the gas, r²SCAN+rVV10 with zero-point terms was off by 0.18 eV on average (8%), and missed our mark on the changes between like reactions (0.28 eV off, or about 100% of their mean size). On those molecules ωB97M-V (7%) and CCSD(T) (5%) met our marks. The highest step of one atom's removal didn't predict the measured activation energies of eight whole etches of Si and SiO₂, and missed our mark. Three of those, all by halogens or their atoms, had a stage for which no path to a stable product was found, and the other five were off by 0.8 eV on average (about 80%). RPBE has no dispersion term, so can put a state that dispersion binds, as it does a large adsorbed molecule, far too high. The methods' agreement is therefore also counted without it. A value “on a cluster” is a hybrid's on the slab, corrected to the named method on a cluster that is cut from it, and so isn't independent of that hybrid's."], "members": [{"member": "Ge(111), with one Br on each top Ge atom; site 1; (*Ge)₃GeBr; bond to *Ge (a back bond)", "r²SCAN+rVV10": -0.19, "HSE06-D3(BJ)": -0.2, "rev-vdW-DF2": -0.16, "RPBE": 0.04, "ωB97M-V on a cluster": -0.18}, {"member": "Ge(111), with one H on each top Ge atom; site 1; (*Ge)₃GeBr; bond to *Ge (a back bond)", "r²SCAN+rVV10": -0.22, "HSE06-D3(BJ)": -0.26, "rev-vdW-DF2": -0.22, "RPBE": -0.02, "ωB97M-V on a cluster": -0.22}], "agreement": {"margin": 0.03, "all methods but RPBE and ωB97M-V on a cluster": {"on_each_member's_sign": {"agree": 2, "disagree": 0}, "on_each_pair's_order": {"agree": 0, "disagree": 0, "too_close_to_tell": 1}}, "all methods": {"on_each_member's_sign": {"agree": 0, "disagree": 1, "too_close_to_tell": 1}, "on_each_pair's_order": {"agree": 0, "disagree": 0, "too_close_to_tell": 1}}, "HSE06-D3(BJ) against r²SCAN+rVV10": {"on_each_member's_sign": {"agree": 2, "disagree": 0}, "on_each_pair's_order": {"agree": 0, "disagree": 0, "too_close_to_tell": 1}, "mean_difference": -0.025, "mean_absolute_difference_as_percent_of_the_mean_size": 12.2, "mean_absolute_difference_in_changes_between_members_as_percent_of_their_mean_size": null}, "rev-vdW-DF2 against r²SCAN+rVV10": {"on_each_member's_sign": {"agree": 2, "disagree": 0}, "on_each_pair's_order": {"agree": 0, "disagree": 0, "too_close_to_tell": 1}, "mean_difference": 0.015, "mean_absolute_difference_as_percent_of_the_mean_size": 7.3, "mean_absolute_difference_in_changes_between_members_as_percent_of_their_mean_size": null}, "RPBE against r²SCAN+rVV10": {"on_each_member's_sign": {"agree": 0, "disagree": 1, "too_close_to_tell": 1}, "on_each_pair's_order": {"agree": 0, "disagree": 0, "too_close_to_tell": 1}, "mean_difference": 0.215, "mean_absolute_difference_as_percent_of_the_mean_size": 104.9, "mean_absolute_difference_in_changes_between_members_as_percent_of_their_mean_size": null}, "ωB97M-V on a cluster against r²SCAN+rVV10": {"on_each_member's_sign": {"agree": 2, "disagree": 0}, "on_each_pair's_order": {"agree": 0, "disagree": 0, "too_close_to_tell": 1}, "mean_difference": 0.005, "mean_absolute_difference_as_percent_of_the_mean_size": 2.4, "mean_absolute_difference_in_changes_between_members_as_percent_of_their_mean_size": null}}}, {"quantity": "the reaction energy, in eV", "methods_and_checks": ["Plane-wave PAW DFT on slabs in the DFT code, with no zero-point terms. A learned potential proposed the structures, r²SCAN+rVV10 converged them, and any other method is a single point on those. Where 17 saddles from the same search were set against experiments, mostly for small molecules on silicon and metals, r²SCAN+rVV10's energy from the gas was off by 0.38 eV on average (70% of their mean size), and too low in 16. Against seven measured activation energies of eliminations from silanes, halodisilanes and germanes in the gas, r²SCAN+rVV10 with zero-point terms was off by 0.18 eV on average (8%), and missed our mark on the changes between like reactions (0.28 eV off, or about 100% of their mean size). On those molecules ωB97M-V (7%) and CCSD(T) (5%) met our marks. The highest step of one atom's removal didn't predict the measured activation energies of eight whole etches of Si and SiO₂, and missed our mark. Three of those, all by halogens or their atoms, had a stage for which no path to a stable product was found, and the other five were off by 0.8 eV on average (about 80%). RPBE has no dispersion term, so can put a state that dispersion binds, as it does a large adsorbed molecule, far too high. The methods' agreement is therefore also counted without it. A value “on a cluster” is a hybrid's on the slab, corrected to the named method on a cluster that is cut from it, and so isn't independent of that hybrid's."], "members": [{"member": "Ge(111), with one Br on each top Ge atom; site 1; (*Ge)₃GeBr; bond to *Ge (a back bond)", "r²SCAN+rVV10": 1.77, "HSE06-D3(BJ)": 1.77, "rev-vdW-DF2": 1.73, "RPBE": 2.59, "ωB97M-V on a cluster": 1.74}, {"member": "Ge(111), with one H on each top Ge atom; site 1; (*Ge)₃GeBr; bond to *Ge (a back bond)", "r²SCAN+rVV10": 0.56, "HSE06-D3(BJ)": 0.61, "rev-vdW-DF2": 0.57, "RPBE": 1.11, "ωB97M-V on a cluster": 0.57}], "agreement": {"margin": 0.03, "all methods but RPBE and ωB97M-V on a cluster": {"on_each_member's_sign": {"agree": 2, "disagree": 0}, "on_each_pair's_order": {"agree": 1, "disagree": 0}}, "all methods": {"on_each_member's_sign": {"agree": 2, "disagree": 0}, "on_each_pair's_order": {"agree": 1, "disagree": 0}}, "HSE06-D3(BJ) against r²SCAN+rVV10": {"on_each_member's_sign": {"agree": 2, "disagree": 0}, "on_each_pair's_order": {"agree": 1, "disagree": 0}, "mean_difference": 0.025, "mean_absolute_difference_as_percent_of_the_mean_size": 2.1, "mean_absolute_difference_in_changes_between_members_as_percent_of_their_mean_size": 4.1}, "rev-vdW-DF2 against r²SCAN+rVV10": {"on_each_member's_sign": {"agree": 2, "disagree": 0}, "on_each_pair's_order": {"agree": 1, "disagree": 0}, "mean_difference": -0.015, "mean_absolute_difference_as_percent_of_the_mean_size": 2.1, "mean_absolute_difference_in_changes_between_members_as_percent_of_their_mean_size": 4.1}, "RPBE against r²SCAN+rVV10": {"on_each_member's_sign": {"agree": 2, "disagree": 0}, "on_each_pair's_order": {"agree": 1, "disagree": 0}, "mean_difference": 0.685, "mean_absolute_difference_as_percent_of_the_mean_size": 58.8, "mean_absolute_difference_in_changes_between_members_as_percent_of_their_mean_size": 22.3}, "ωB97M-V on a cluster against r²SCAN+rVV10": {"on_each_member's_sign": {"agree": 2, "disagree": 0}, "on_each_pair's_order": {"agree": 1, "disagree": 0}, "mean_difference": -0.01, "mean_absolute_difference_as_percent_of_the_mean_size": 1.7, "mean_absolute_difference_in_changes_between_members_as_percent_of_their_mean_size": 3.3}}}]}